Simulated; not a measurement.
{"formula": "LaAgOSe", "space_group": "P4/nmm", "property": "band gap", "method": {"name": "HSE06, without phonons or spin–orbit coupling, but for the values that name the coupling", "program": "dft", "known_error": "In our tests on 80 compounds of Cu or Ag, HSE06 missed the measured gap by 0.35 eV on average, and was usually too narrow."}, "values": {"band_gap_eV": 2.17, "gap_type": "direct", "valence_top_at": "Γ", "conduction_bottom_at": "Γ", "least_direct_gap_eV": 2.17, "band_gap_with_spin_orbit_eV": 2.08}, "structure": {"origin_choice": 2, "cell": {"a": 4.129, "c": 9.42}, "sites": [["Ag", "2a", 0.75, 0.25, 0], ["La", "2c", 0.25, 0.25, 0.3718], ["O", "2b", 0.75, 0.25, 0.5], ["Se", "2c", 0.25, 0.25, 0.8036]], "relaxed_in": "r²SCAN", "starting_structure": "a calculated one from the Open Quantum Materials Database"}, "ground_state": {"method": "r²SCAN", "program": "dft", "energy_above_hull_meV_per_atom": 0, "band_gap_eV": 1.67, "magnetic_order": "none"}, "notes_on_the_results": {"notes": ["The gap with spin–orbit coupling is HSE06's, less the 0.09 eV that the coupling takes from the gap in r²SCAN on this structure.", "The remaining notes are on the crystal's structure and ground state.", "The crystal's relaxation began in space group Pcca with 16 atoms in the primitive cell, and ended within 0.03 Å of the higher symmetry of space group P4/nmm."]}, "run_times": {"this_property": ["HSE06 single point (8 atoms, 64 k-points): 11 s on 16 vCPUs (AMD EPYC).", "r²SCAN+SOC single point with band energies (8 atoms, 64 k-points, with a search for the band edges over many further k-points): 10 s on 16 vCPUs (AMD EPYC).", "Together these used 5.6 vCPU-minutes.", "Of these, the runs added for a study of the band edges with spin–orbit coupling (methods run: r²SCAN+SOC) used 2.7 vCPU-minutes.", "A calculation may also rest on runs that weren't added for it."]}}